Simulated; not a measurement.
{"formula": "Y5RuPd4", "space_group": "P4/mmm", "property": "plasma frequency and Fermi velocity", "method": {"name": "r²SCAN", "program": "The DFT code and BoltzTraP2 26.3.1", "known_error": "In our tests on 28 metals, its plasma frequencies missed the measured ones by 13% in the median and were mostly too high, most of all in the magnets Fe and FeSn, at 1.7 and 2.6 times the measured."}, "notes": ["BoltzTraP2 interpolated the bands from 266 irreducible k-points. The sums over the Fermi surface are at 300 K, without spin–orbit coupling. The plasma frequency is Drude's, unscreened. All electrons are taken to have one mean free path λ, which isn't calculated. Correlations that make electrons heavier are left out."], "structure": {"cell": {"a": 3.463, "c": 17.511}, "sites": [["Y", "1a", 0, 0, 0], ["Y", "2g", 0, 0, 0.2022], ["Y", "2g", 0, 0, 0.4058], ["Ru", "1d", 0.5, 0.5, 0.5], ["Pd", "2h", 0.5, 0.5, 0.1017], ["Pd", "2h", 0.5, 0.5, 0.3013]], "relaxed_in": "r²SCAN", "starting_structure": "a calculated one from the Alexandria database"}, "values": {"plasma_frequency_eV": 4.96, "rms_fermi_velocity_1e5_m_per_s": 6.52, "resistivity_times_mean_free_path_1e-16_ohm_m2": 13.9, "lowest_plasma_frequency_eV": 4.95, "highest_plasma_frequency_eV": 4.97, "resistivity_times_mean_free_path_along_best_axis_1e-16_ohm_m2": 13.5, "resistivity_times_mean_free_path_along_worst_axis_1e-16_ohm_m2": 14.8}, "ground_state": {"method": "r²SCAN", "program": "dft", "energy_above_hull_meV_per_atom": 19, "magnetic_order": "none"}, "notes_on_the_results": {"notes": ["The plasma frequency is 4.97 eV in the ab plane and 4.95 along c, with a root mean square of 4.96. On their own k-mesh, these sums have 0.47 states per eV and atom at the Fermi level.", "The resistivity times λ is 13.5 × 10⁻¹⁶ Ω m² in the ab plane and 14.8 along c, with a harmonic mean of 13.9."]}, "run_times": {"this_property": ["r²SCAN single point with band energies (10 atoms, 256 k-points, bands at 56 k-points): 24 s on 4 vCPUs (AMD EPYC).", "r²SCAN single point with band energies, 4 runs (10 atoms, 256 k-points): from 12 s (bands at 120 k-points) to 24 s (bands at 320 k-points) on 16 vCPUs, summing to 68 s.", "BoltzTraP2, band interpolation and Boltzmann transport, 3 runs (10 atoms): from 7 s (6 bands, 56 irreducible k-points) to 8 s (6 bands, 266 irreducible k-points) on 4 vCPUs (Intel Xeon), summing to 23 s.", "Together these used 21 vCPU-minutes."]}}